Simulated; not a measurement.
{"formula": "SbN2F5", "space_group": "Immm", "property": "spin–orbit splittings at the band edges", "method": {"name": "r²SCAN with spin–orbit coupling", "program": "dft", "known_error": "In our tests on 11 semiconductors with no atom heavier than tellurium, r²SCAN's split-off energies were typically 5% under the measured ones (in Carrier and Wei, arXiv:cond-mat/0403409), while its gaps are usually too narrow, and its spin splittings have had only one test against measurement (Sakano et al., arXiv:1205.3005)."}, "notes": ["The bands, and so the gap, were made self-consistent with spin–orbit coupling, with no atom moved.", "The crystal has an inversion, which with time reversal keeps every level twofold, so no band's spins are split.", "Coordinates of k are in the reciprocal axes of the conventional cell.", "The remaining notes are on the crystal's structure and ground state.", "The gap of a halide in r²SCAN+rVV10 is typically 25 to 35% too narrow, by our tests."], "caution": "The crystal's structure or ground state is in some doubt; see the notes after the results.", "structure": {"cell": {"a": 4.052, "b": 7.412, "c": 8.667}, "sites": [["Sb", "2a", 0, 0, 0], ["N", "4h", 0, 0.0738, 0.5], ["F", "2b", 0, 0.5, 0.5], ["F", "8l", 0, 0.1759, 0.1521]], "relaxed_in": "r²SCAN+rVV10", "starting_structure": "a calculated one from the Alexandria database"}, "values": {"r²SCAN_gap_without_the_coupling_eV": 5.17, "r²SCAN_gap_with_the_coupling_eV": 5.18, "valence_top_at": "zone-boundary point k = (0, 0.5, 0.5)", "conduction_bottom_at": "Γ", "valence_spin_splitting_meV": 0, "valence_spin_splitting_coefficient_α_eV_Å": 0, "conduction_spin_splitting_meV": 0, "conduction_spin_splitting_coefficient_α_eV_Å": 0}, "ground_state": {"method": "r²SCAN+rVV10", "program": "dft", "energy_above_hull_meV_per_atom": 21, "magnetic_order": "none"}, "notes_on_the_results": {"notes": ["Without the coupling, neither edge is a threefold level that lies clear of the other bands, so no split-off energy is given.", "The remaining notes are on the crystal's structure and ground state.", "The crystal's relaxation began in space group C2/m with 8 atoms in the primitive cell, and ended within 0.03 Å of the higher symmetry of space group Immm.", "Learned potentials relaxed some other structures of this formula and put them higher, and DFT didn't calculate them, so one may still be lower."]}, "run_times": {"this_property": ["r²SCAN single point, 2 runs (8 atoms): 7 s (81 k-points) and 12 s (375 k-points) on 4 vCPUs (AMD EPYC).", "r²SCAN single point with band energies, 2 runs (8 atoms, 81 k-points): 8 s (bands at 26 k-points) and 13 s (bands at 102 k-points) on 4 vCPUs (AMD EPYC).", "r²SCAN+SOC single point with band energies (8 atoms, 81 k-points, with a search for the band edges over many further k-points): 8 s on 16 vCPUs (AMD EPYC).", "Together these used 4.8 vCPU-minutes."]}}